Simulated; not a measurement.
{"what": "The passage of one Mg atom through monolayer 1H-WSe₂ with no defect.", "series": ["Metals through monolayer 1H-WSe₂ with no defect (the metal changes)", "Mg through openings in monolayer 1H-WSe₂ (the opening changes)", "Mg through sheets with no defect (the sheet changes)"], "method": "Plane-wave PAW DFT in our DFT code, with a smooth cutoff about 450 eV, Gaussian smearing of 0.01 eV, a dipole correction and a search for lower electronic states at each minimum and top. Structures, and every value that names no other method, are from r²SCAN+rVV10 on Γ alone, at its own lattice constant. The values of HSE06+rVV10, rev-vdW-DF2, RPBE are single points at those structures, and not their own minima or saddles. HSE06's rVV10 has our DFT code's own fitted damping. RPBE has no dispersion. Each value under energies includes the change that r²SCAN+rVV10 gave on a Γ-centred 3×3 k-mesh. The periodic cell is neutral, with one guest, and the sheet free-standing, with no substrate, metal film or field. Energies are static, with no zero-point or thermal terms, and with collinear spin and no spin–orbit coupling.", "search": "The learned potential PET-MAD-S 1.6 proposed the structures: it dropped the atom on up to ten spots of each face (or of one, where they're alike) and put it at 16 random places in the sheet, all within 2.5 Å of the cell's middle, and relaxed 9 ways through, of which 2 had their minima relaxed in DFT. The minima and tops given here were then relaxed in r²SCAN+rVV10, with every atom free and the cell fixed, the tops by a climbing elastic band. The atom was also dropped on any of the usual sites that those lacked in r²SCAN+rVV10 itself. The path is the lowest over all those hops, which may be joined through copies by symmetry. Hops that looked far lower than the highest weren't climbed. No path was tried on which the atom stays behind in place of one of the sheet's, so a lower route may exist. The landings and the path were chosen on the coarser k-mesh. In choosing the deepest minimum, one more within 0.15 eV of the lowest was also compared on the finer one.", "lab_check": "The barriers are unchecked, as we found no measured one for a metal's passage through a known opening. Against related measurements, mostly on supported sheets or bulk crystals, r²SCAN+rVV10 missed two of our marks. Taking a top under the free atom's energy plus 0.3 eV as passable, it gave 4 of 5 reported outcomes (3 of them inferred with DFT's help), but not the only one that was blocked, Au at bilayer silica. For K on graphene it gave a binding 46% (0.46 eV) stronger, and a height just over 7% lower, than those on graphite, against marks of 25% and 7%. It met our marks on 6 bond lengths in graphene's holes (1.2% off on average; 4 are EXAFS fits of N-doped carbon powders) and on adatoms' sites and magnetism (5 of 6 right, but not Co's site).", "known_errors": "The search can miss a lower path or minimum. A second one, with other random starts and twice the effort, moved 5 of 58 random cases' barriers by over 0.1 eV: one down by 0.4 eV (53%), and four up by 8 to 14%. Another learned potential led DFT to a barrier over 0.1 eV lower in 2 of 27 (by 4 to 5%), and to such a deeper minimum in 1 of 28 (by 7% of its binding). Cells about twice as large moved 10 barriers by 0.05 eV on average (1.5% of their mean, but 45% of the smallest), and their binding energies by up to 7%, though the cases that depend most on the k-mesh weren't among them. In 4 cases VASP, on the same structures, differed by up to 0.02 eV in the barrier (at most 8%) and up to 0.13 eV in the binding energy (29% of that one).", "definitions": "A minimum counts if the guest has pulled none of the sheet's atoms from its place, or else only where no other was found. A landing is the lowest such one that an atom dropped from that side relaxed into, which can lie within the sheet, or at which the proposed paths stopped at over 2.2 Å from the middle on that side, if the way from there has the same top. A barrier is the path's top over that landing, so it leaves out the energy to get away again afterwards. The binding energy is the free atom's and the empty sheet's, less that of the deepest minimum that counts, which needn't lie on the path. A height is over the sheet's middle plane, as that lies about the atom. The solid metal is hcp Mg.", "empty_sheet": {"cell": "W27Se54", "unstrained_lattice_constant_A": 3.299, "faces_are_alike": true, "widest_straight_channel_radius_to_the_nuclei_A": 1.9, "cell_moment_muB": {"r²SCAN+rVV10": 0.0, "HSE06+rVV10": 0.0, "rev-vdW-DF2": 0.0, "RPBE": 0.0}, "highest_filled_and_lowest_empty_level_from_the_upper_vacuum_eV": {"r²SCAN+rVV10": [-5.34, -3.64], "HSE06+rVV10": [-5.56, -3.5]}}, "free_atom_moment_muB": {"r²SCAN+rVV10": 0.0, "HSE06+rVV10": 0.0, "rev-vdW-DF2": 0.0, "RPBE": 0.0}, "energies": {"barrier_from_above_eV": {"r²SCAN+rVV10": 3.72, "HSE06+rVV10": 3.74, "rev-vdW-DF2": 4.26, "RPBE": 4.41}, "binding_energy_eV": {"r²SCAN+rVV10": 0.26, "HSE06+rVV10": 0.3, "rev-vdW-DF2": 0.25, "RPBE": -0.05}, "top_over_the_free_atom_eV": {"r²SCAN+rVV10": 3.46, "HSE06+rVV10": 3.44, "rev-vdW-DF2": 4.01, "RPBE": 4.46}, "deepest_minimum_over_the_solid_metal_eV": {"r²SCAN+rVV10": 1.55}, "top_over_the_solid_metal_eV": {"r²SCAN+rVV10": 5.27}}, "agreement": {"barrier_from_above": "The 4 functionals span 0.69 eV (19% of r²SCAN+rVV10's value), and agree on the sign.", "binding_energy": "The 4 functionals span 0.35 eV (135% of r²SCAN+rVV10's value), and differ in sign.", "top_over_the_free_atom": "The 4 functionals span 1.02 eV (29% of r²SCAN+rVV10's value), and agree on the sign."}, "rates": {"about": "log₁₀ of the passages a second of an atom at the upper landing, by Arrhenius's law with an assumed, and not calculated, attempt frequency of 10¹³ per second. It leaves out getting away on the far side, and the atom's leaving by easier ways.", "at_100_C": {"r²SCAN+rVV10": -37.2, "HSE06+rVV10": -37.5, "rev-vdW-DF2": -44.5, "RPBE": -46.6, "spread_in_decades": 9.3}, "at_400_C": {"r²SCAN+rVV10": -14.9, "HSE06+rVV10": -15.0, "rev-vdW-DF2": -18.9, "RPBE": -20.0, "spread_in_decades": 5.2}}, "landing_from_above": {"height_A": 4.16, "nearest_neighbours_A": {"Se": [3.15, 3.15, 3.15]}, "guest_hirshfeld_moment_muB": 0.0, "guest_bader_charge_e": 0.43, "largest_move_of_a_sheet_atom_A": 0.03, "cell_moment_muB": {"r²SCAN+rVV10": 0.0, "HSE06+rVV10": 0.0, "rev-vdW-DF2": 0.0, "RPBE": 0.0}, "highest_filled_and_lowest_empty_level_from_the_upper_vacuum_eV": {"r²SCAN+rVV10": [-4.5, -3.62], "HSE06+rVV10": [-4.66, -3.48]}}, "top_of_the_path": {"height_A": 0.68, "nearest_neighbours_A": {"Se": [2.31, 2.51, 2.54], "W": [2.53, 2.78, 3.16]}, "guest_hirshfeld_moment_muB": 0.08, "guest_bader_charge_e": 1.6, "sheet_bonds_opened": ["Se–W from 2.53 to 4.73 Å", "Se–W from 2.53 to 3.79 Å"], "sheet_bonds_made": ["Se–W from 4.16 to 2.64 Å", "Se–W from 4.16 to 2.64 Å"], "largest_move_of_a_sheet_atom_A": 1.62, "cell_moment_muB": {"r²SCAN+rVV10": 0.0, "HSE06+rVV10": 2.0, "rev-vdW-DF2": 0.0, "RPBE": 0.0}, "highest_filled_and_lowest_empty_level_from_the_upper_vacuum_eV": {"r²SCAN+rVV10": [-4.86, -4.44], "HSE06+rVV10": [-5.06, -4.28]}, "energy_of_bending_the_sheet_alone_eV": 6.07}, "path": {"about": "From above to below, in r²SCAN+rVV10, without the finer mesh. Energies count from the landing from above, and the images' include the smearing's entropy.", "steps": [{"minimum_eV": 0.0, "height_A": 4.16, "nearest_neighbours_A": {"Se": [3.15, 3.15, 3.15]}}, {"hop": "not climbed, as it looked far lower than the highest"}, {"minimum_eV": 0.03, "height_A": 4.38, "nearest_neighbours_A": {"Se": [3.31, 3.32, 3.32]}}, {"hop": "climbed", "top_eV": 3.67, "images_height_A": [4.38, 4.07, 2.8, 1.87, 0.68, -0.68, -2.46, -3.54, -4.38], "images_eV": [0.03, 0.0, 2.18, 3.29, 3.67, 3.67, 3.19, 0.2, 0.03], "images_cell_moment_muB": [0.0, 0.0, 0.0, 0.0, 0.0, 0.0, 0.0, 0.0, 0.0]}, {"minimum_eV": 0.03, "height_A": -4.38, "nearest_neighbours_A": {"Se": [3.31, 3.32, 3.32]}}, {"hop": "not climbed, as it looked far lower than the highest"}, {"minimum_eV": 0.0, "height_A": -4.16, "nearest_neighbours_A": {"Se": [3.15, 3.15, 3.15]}}], "higher_paths_tops_eV": [4.36]}, "structures": {"about": "Cartesian positions in Å, from r²SCAN+rVV10, of the guest and of 24 of the sheet's atoms about its way.", "cell": [[14.846, 8.572, 0.0], [-14.846, 8.572, 0.0], [0.0, 0.0, 17.0]], "empty": ["W 3.30 1.90 0.00", "W 0.00 1.90 0.00", "Se 1.65 0.95 1.67", "Se 1.65 0.95 -1.67", "Se 0.00 3.81 1.67", "Se 0.00 3.81 -1.67", "W -3.30 -3.81 0.00", "Se -1.65 -4.76 1.67", "Se -1.65 -4.76 -1.67", "W 0.00 -3.81 0.00", "Se 1.65 -4.76 1.67", "Se 1.65 -4.76 -1.67", "W -1.65 -0.95 0.00", "Se 0.00 -1.90 1.67", "Se 0.00 -1.90 -1.67", "W 1.65 -0.95 0.00", "Se 3.30 -1.90 1.67", "Se 3.30 -1.90 -1.67", "W -4.95 -0.95 0.00", "Se -3.30 -1.90 1.67", "Se -3.30 -1.90 -1.67", "W -3.30 1.90 0.00", "Se -1.65 0.95 1.67", "Se -1.65 0.95 -1.67"], "landing_from_above": ["Mg -1.65 -0.95 4.19", "W 3.30 1.91 0.00", "W 0.00 1.90 0.00", "Se 1.66 0.96 1.67", "Se 1.65 0.95 -1.66", "Se 0.00 3.81 1.67", "Se 0.00 3.80 -1.67", "W -3.29 -3.81 0.00", "Se -1.65 -4.77 1.67", "Se -1.65 -4.76 -1.66", "W -0.01 -3.81 0.00", "Se 1.65 -4.77 1.67", "Se 1.64 -4.76 -1.66", "W -1.65 -0.95 0.03", "Se 0.01 -1.91 1.69", "Se -0.01 -1.90 -1.65", "W 1.65 -0.95 0.00", "Se 3.30 -1.90 1.67", "Se 3.29 -1.90 -1.67", "W -4.95 -0.95 0.00", "Se -3.31 -1.91 1.69", "Se -3.29 -1.90 -1.65", "W -3.30 1.90 0.00", "Se -1.65 0.97 1.69", "Se -1.65 0.94 -1.65"], "top_of_the_path": ["Mg -0.86 -1.01 0.82", "W 3.31 1.88 0.05", "W 0.09 1.99 0.05", "Se 1.70 0.98 1.76", "Se 1.67 0.87 -1.56", "Se 0.00 3.91 1.69", "Se 0.03 3.84 -1.66", "W -3.40 -3.94 -0.01", "Se -1.66 -4.77 1.69", "Se -1.57 -4.71 -1.57", "W 0.17 -3.92 0.16", "Se 1.83 -4.92 1.75", "Se 1.72 -4.79 -1.62", "W -3.06 -0.15 -0.09", "Se 0.52 -2.25 2.18", "Se 0.04 -1.95 -1.32", "W 1.85 -0.99 0.19", "Se 3.52 -1.98 1.76", "Se 3.34 -1.94 -1.61", "W -5.32 -1.23 -0.08", "Se -3.42 -1.99 1.61", "Se -3.45 -2.03 -1.72", "W -3.27 2.36 -0.07", "Se -1.73 1.21 1.68", "Se -1.61 1.13 -1.68"]}, "run_times": ["relaxation with r²SCAN+rVV10 in our DFT code (3 atoms): 8 s on 8 vCPUs (AMD EPYC).", "starting structures, relaxed by the learned potential PET-MAD-S 1.6 (81 atoms): 38 s on 4 vCPUs (AMD EPYC).", "r²SCAN+rVV10 relaxations in our DFT code, with searches for lower electronic states, 7 runs (81 to 82 atoms): 138 to 540 s each on 16 vCPUs (AMD EPYC, Intel Xeon).", "a search for resting places and paths, by the learned potential PET-MAD-S 1.6 (82 atoms): 1,869 s on 8 vCPUs (AMD EPYC).", "r²SCAN+rVV10 climbing elastic band in our DFT code, with a search for lower electronic states at its top, 3 runs (82 atoms): 1,531 to 8,239 s each on 16 vCPUs (AMD EPYC, Intel Xeon).", "single points in our DFT code, with searches for lower electronic states, by r²SCAN+rVV10, rev-vdW-DF2, RPBE, 5 runs (1 to 82 atoms): 26 to 1,399 s each on 16 vCPUs (AMD EPYC, AMD EPYC 9755).", "HSE06+rVV10 single point in our DFT code, started from r²SCAN+rVV10's, with searches for lower electronic states, 2 runs (82 atoms): 40 to 48 s each on one H200.", "single points in our DFT code, with searches for lower electronic states, by r²SCAN+rVV10 (81 atoms): 360 s on 16 vCPUs (AMD EPYC).", "HSE06+rVV10 single point in our DFT code, started from r²SCAN+rVV10's, with searches for lower electronic states, 2 runs (1 to 81 atoms): 22 to 42 s each on one H100.", "r²SCAN+rVV10 relaxation of the solid metal in our DFT code (2 atoms): 8 s on 8 vCPUs (AMD EPYC)."]}